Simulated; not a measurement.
{"formula": "Tl3Bi3UTe8", "space_group": "R-3m", "property": "Bader charges", "method": {"name": "r²SCAN+rVV10, with Bader's analysis of the density", "program": "our DFT code", "known_error": "In our tests on over 100 crystals, our DFT code's and VASP's mean charges of an element differed by 0.01 e in the median, and by about 0.3 e at most, in perchlorates, where our DFT code's match a calculation with all the electrons."}, "notes": ["Sites are numbered by element in the order of the structure's list, and are given only where an element's atoms differ by 0.05 e or more.", "A Bader charge is not an oxidation state: in a salt it's usually smaller, and in an alloy it also counts how the atoms share the space.", "Our own script averages the atoms' charges, and gives any maximum of the density on a bond between two like atoms of a non-metal or metalloid to those atoms.", "The values leave out spin–orbit coupling.", "The remaining notes are on the crystal's structure and ground state.", "A partly filled 5f shell has several states in r²SCAN, and a calculation can end in one that is up to 0.1 eV per atom above the lowest, with another gap and another ranking of the magnetic orders.", "The ground state's moments on uranium are the spins alone, without the orbital moments that spin–orbit coupling brings. The real moments on uranium, and their order, may be quite different, or they may vanish.", "The ground state leaves out spin–orbit coupling, which may narrow or close its gap.", "With moments on an open 5f shell, the gap in r²SCAN+rVV10 was typically one to two thirds of HSE06's in our tests, both without spin–orbit coupling, which may narrow them.", "r²SCAN+rVV10 can choose the wrong magnetic order, or give one to a crystal that really has none."], "caution": "The crystal's structure or ground state is in some doubt; see the notes after the results.", "values": {"mean_charges_e": {"Tl": 0.46, "Bi": 0.84, "U": 1.78, "Te": -0.71}, "charges_of_unlike_sites_e": {"Te1": -0.63, "Te2": -0.74}, "mean_basin_volumes_Å3": {"Tl": 31.6, "Bi": 26.8, "U": 23.3, "Te": 43.0}}, "structure": {"cell": {"a": 8.955, "c": 23.689}, "sites": [["Tl", "9d", 0.5, 0, 0.5], ["Bi", "9e", 0.5, 0, 0], ["U", "3a", 0, 0, 0], ["Te", "6c", 0, 0, 0.2578], ["Te", "18h", 0.1646, 0.8354, 0.0743]], "relaxed_in": "r²SCAN+rVV10", "starting_structure": "a calculated one from the Alexandria database"}, "ground_state": {"method": "r²SCAN+rVV10", "program": "our DFT code", "energy_above_hull_meV_per_atom": 37, "magnetic_order": "antiferromagnetic", "kind_of_order_is_decided_in_this_method": false}, "notes_on_the_results": {"notes": ["The remaining notes are on the crystal's structure and ground state.", "The magnetic order is undecided, since the lowest states are too close to rank with confidence.", "The gap depends on the order: in r²SCAN+rVV10 and on the same k-points, another state, with a net moment of 2.0 μB per formula unit, has a gap that is 0.13 eV narrower.", "In its magnetic order, a distortion strains the crystal by up to 0.4%, which is averaged out in the structure that is given."]}, "run_times": {"this_property": ["Our DFT code, r²SCAN+rVV10 single point with Bader charges (30 atoms, 54 k-points, spin-polarised): 37 min on 32 vCPUs (Intel Xeon)."]}}